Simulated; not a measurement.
{"formula": "K3GdCl6", "space_group": "R-3", "property": "band gap", "method": {"name": "HSE06, without phonons or spin–orbit coupling", "program": "dft", "known_error": "In our tests on 19 halides to which it gave over 6 eV, HSE06 was 2 eV narrower than the measured gap on average."}, "notes": ["HSE06 with spin–orbit coupling isn't set up here for magnets.", "The remaining notes are on the crystal's structure and ground state.", "r²SCAN+rVV10 can choose the wrong magnetic order, or give one to a crystal that really has none."], "caution": "The crystal's structure or ground state is in some doubt; see the notes after the results.", "structure": {"cell": {"a": 7.795, "c": 18.364}, "sites": [["K", "3a", 0, 0, 0], ["K", "6c", 0, 0, 0.2784], ["Gd", "3b", 0, 0, 0.5], ["Cl", "18f", 0.0366, 0.2927, 0.5856]], "relaxed_in": "r²SCAN+rVV10", "starting_structure": "a calculated one from the Open Quantum Materials Database"}, "values": {"band_gap_eV": 6.6, "gap_type": "direct", "valence_top_at": "Γ", "conduction_bottom_at": "Γ", "least_direct_gap_eV": 6.6, "band_gap_with_spin_orbit_eV": null}, "ground_state": {"method": "r²SCAN+rVV10", "program": "dft", "energy_above_hull_meV_per_atom": 48, "band_gap_eV": 4.48, "magnetic_order": "ferromagnetic", "kind_of_order_is_decided_in_this_method": false}, "notes_on_the_results": {"notes": ["Both edges belong to the majority spin.", "The remaining notes are on the crystal's structure and ground state.", "Another structure of this formula, one from the Materials Project in space group P2_1/c, lies 26 meV per atom below the crystal.", "The magnetic order is undecided, since the lowest states are too close to rank with confidence. The spins lie 7.6 Å or more apart and hardly couple, so they would be paramagnetic at all but the lowest temperatures.", "The gap depends on the order: in r²SCAN+rVV10 and on the same k-points, another state, with opposed spins and no net moment, has a gap that is 0.07 eV wider."]}, "run_times": {"this_property": ["HSE06 single point with band energies (10 atoms, 16 k-points, bands at 3 k-points, spin-polarised): 22 s on 16 vCPUs (Intel Xeon)."]}}